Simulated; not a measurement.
{"formula": "Bi2MgTe4", "space_group": "R-3m", "property": "band gap", "method": {"name": "HSE06, without phonons or spin–orbit coupling, but for the values that name the coupling", "program": "dft", "known_error": "In our tests on 56 compounds of Tl, Pb or Bi, HSE06 without spin–orbit coupling missed the measured gap by 0.5 eV on average, and was usually too wide."}, "notes": ["The change that spin–orbit coupling makes to the gap is from HSE06 made self-consistent with it.", "The gap with the coupling is the one to compare with measurement.", "In our tests on 16 gaps under 4 eV, HSE06 with the coupling was 0.2 eV narrower than measured on average, and it can be 1 eV narrower in an ionic crystal.", "Coordinates of k are in the reciprocal axes of the conventional cell.", "The remaining notes are on the crystal's structure and ground state.", "The ground state's two gaps alone don't show whether spin–orbit coupling has inverted the bands."], "caution": "Some of these results are doubtful; see the notes after them.", "structure": {"cell": {"a": 4.337, "c": 42.497}, "sites": [["Bi", "6c", 0, 0, 0.2455], ["Mg", "3a", 0, 0, 0], ["Te", "6c", 0, 0, 0.1282], ["Te", "6c", 0, 0, 0.3714]], "relaxed_in": "r²SCAN+rVV10", "starting_structure": "a calculated one from the Alexandria database"}, "values": {"band_gap_eV": 1.22, "gap_type": "indirect", "valence_top_at": "Γ", "conduction_bottom_at": "zone-boundary point k = (0, 0.5, 1)", "least_direct_gap_eV": 1.31, "least_direct_gap_at": "Γ", "band_gap_with_spin_orbit_eV": 0.28, "gap_type_with_spin_orbit": "direct, or nearly so", "least_direct_gap_with_spin_orbit_eV": 0.28}, "ground_state": {"method": "r²SCAN+rVV10", "program": "dft", "energy_above_hull_meV_per_atom": 12, "band_gap_eV": 1.02, "band_gap_with_spin_orbit_eV": 0.22, "magnetic_order": "none"}, "notes_on_the_results": {"notes": ["In so narrow a gap the coupling may have inverted the bands, which this calculation doesn't check."]}, "run_times": {"this_property": ["HSE06 single point with band energies (7 atoms, 100 k-points, bands at 5 k-points): 29 s on 16 vCPUs (AMD EPYC).", "HSE06+SOC single point (7 atoms, 100 k-points): 2.9 min on 16 vCPUs (AMD EPYC).", "HSE06+SOC single point with band energies, 2 runs (7 atoms, 100 k-points, bands at 3 k-points): 2.8 to 3.1 min each on 32 vCPUs (AMD EPYC).", "Together these used 4.1 vCPU-hours."]}}